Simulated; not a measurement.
{"material": "amorphous Hf₅₄Mg₃₈Sr₈ oxynitride with 6% N", "nominal_atomic_percent": {"Hf": 21.64, "Mg": 15.23, "N": 3.6, "O": 56.33, "Sr": 3.21}, "how_its_cells_were_made": "The learned potential PET-MAD-S 1.6 cooled 6 melts of about 101 atoms (starting temperature 4300 to 4500 K) at 94 to 99 K/ps, with its pressure corrected to DFT's, to 45% of their starting temperature, and then to 300 K in a few ps. VASP, in r²SCAN+rVV10 without spin, then relaxed each glass's atoms and volume at 0 K. Springs kept the hot anions from pairing. So fast a quench leaves more disorder than a real glass has, and the composition may really crystallise or unmix.", "cell": "Number 4 of 6. One cell's values scatter about the glass's.", "atoms_in_the_cell": {"Hf": 21, "Mg": 15, "N": 2, "O": 57, "Sr": 3}, "structure": {"method": "A learned potential's quench, last relaxed in r²SCAN+rVV10 by our DFT code.", "cubic_cell_side_angstrom": 10.692, "positions_angstrom": {"Hf": [[3.12, 0.84, 3.61], [3.25, 3.85, 8.97], [0.67, 4.2, 5.87], [5.76, 3.46, 3.48], [2.54, 3.88, 3.2], [8.48, 2.61, 6.09], [8.12, 5.64, 5.49], [8.66, 10.43, 7.19], [1.16, 6.39, 8.11], [0.34, 2.11, 9.08], [4.79, 10.39, 5.99], [8.26, 1.76, 0.66], [6.02, 2.0, 8.81], [6.25, 5.36, 8.3], [7.67, 0.45, 3.9], [3.12, 0.43, 8.68], [10.44, 9.59, 10.14], [1.37, 9.27, 5.77], [4.1, 6.25, 0.54], [7.06, 6.62, 2.56], [9.39, 6.41, 10.57]], "Mg": [[2.75, 9.31, 0.71], [0.41, 6.71, 3.04], [6.97, 7.98, 9.78], [8.95, 4.18, 8.78], [9.5, 8.29, 4.6], [7.92, 9.45, 1.47], [3.91, 8.06, 8.23], [2.51, 1.8, 0.7], [5.25, 1.24, 1.19], [6.53, 8.1, 5.84], [1.27, 4.99, 0.23], [9.1, 7.52, 7.73], [5.11, 9.0, 2.6], [3.59, 3.01, 6.14], [6.49, 4.38, 0.48]], "N": [[7.98, 6.21, 9.01], [9.63, 2.8, 10.35]], "O": [[6.83, 10.15, 5.6], [10.25, 3.01, 7.32], [3.29, 9.33, 9.53], [6.65, 2.87, 1.68], [10.2, 9.26, 6.41], [10.68, 7.86, 8.99], [6.0, 7.67, 3.92], [1.96, 2.92, 5.02], [10.42, 5.94, 6.71], [2.21, 4.75, 7.23], [7.05, 4.96, 3.91], [4.36, 1.52, 5.07], [2.24, 7.67, 6.94], [7.08, 3.62, 9.43], [10.64, 5.23, 9.39], [9.47, 4.01, 4.97], [8.83, 1.67, 2.64], [3.47, 0.21, 1.64], [6.36, 10.68, 2.42], [1.78, 3.26, 10.24], [8.74, 9.55, 3.3], [0.03, 5.89, 1.35], [9.19, 0.02, 0.6], [8.99, 6.59, 3.58], [8.9, 8.31, 0.15], [4.84, 4.62, 10.04], [6.55, 8.07, 1.21], [6.97, 2.35, 4.67], [9.12, 0.84, 5.42], [10.06, 0.31, 8.55], [3.99, 9.75, 4.17], [4.83, 8.49, 6.6], [4.15, 2.54, 2.53], [1.51, 0.12, 4.48], [0.86, 9.15, 0.96], [7.84, 9.04, 8.28], [4.88, 3.51, 7.67], [2.79, 10.34, 6.86], [1.44, 0.6, 10.04], [7.63, 1.5, 7.61], [1.59, 2.24, 2.42], [5.01, 0.54, 7.83], [7.79, 4.29, 7.02], [6.18, 6.11, 6.4], [8.34, 7.54, 5.95], [6.63, 0.95, 10.4], [2.75, 5.11, 1.58], [5.48, 5.45, 1.87], [8.06, 5.47, 1.09], [4.16, 4.36, 4.43], [2.34, 2.23, 7.93], [0.8, 8.14, 4.24], [2.59, 5.93, 9.63], [4.12, 1.91, 9.97], [5.25, 7.02, 9.29], [1.14, 5.16, 4.04], [3.78, 7.9, 1.54]], "Sr": [[0.06, 0.14, 2.6], [3.95, 6.75, 5.04], [9.51, 4.09, 2.57]]}}, "density": {"method": "The volume that VASP's r²SCAN+rVV10 gave after the learned potential's quench.", "known_error": "It was 4% from the measured density (root mean square) in 45 oxide glasses and dense films.", "g_per_cm3": 7.22}, "thermal_conductivity": {"method": "Calculated by the harmonic theory of Allen and Feldman, in r²SCAN+rVV10 without spin, by our plane-wave PAW DFT code. That relaxed the cell's atoms again at its volume, to 0.003 eV/Å, and found its force constants by perturbation theory, at 500 eV and Γ. They were interpolated to 4×4×4 wavevectors, with the long-ranged forces of the Born charges. A mode's diffusivity sums its couplings to the others by the heat flux, and we gave that sum's delta function a Gaussian's standard deviation of 1.2 meV, which is four spacings of the lower half of the modes. The modes have Bose–Einstein statistics, and the structure is frozen at every temperature. Anharmonicity, the long free paths of sound waves, any electrons' heat and a film's interfaces are left out.", "known_error": "It usually reads low, and it failed its check on films. For about 55 bulk oxide glasses at room temperature, it gave a median 0.8 of the measured value, and 0.65 to 1.1 for eight in ten. About a quarter of those were measured as diffusivities, which we multiplied by our own heat capacities. For 19 oxide and nitride films the median was 0.8 too, but that range was 0.5 to 1.6, and it predicted the changes between one laboratory's films no better than assuming none. In–Zn and In–Ga–Zn oxides read 0.45 to 0.75, and no oxide of Hf or Zr could be checked. Other temperatures are nearly unchecked, and the cold values can be much lower still, as Si₃N₄'s was at 100 K.", "cautions": ["Some of these results are doubtful; see the notes after them."], "at_300_k_w_per_m_k": 0.798, "along_x_y_and_z_at_300_k_w_per_m_k": [0.819, 0.745, 0.83], "by_temperature_w_per_m_k": {"100 K": 0.368, "150 K": 0.529, "200 K": 0.651, "250 K": 0.737, "300 K": 0.798, "400 K": 0.872, "500 K": 0.913, "600 K": 0.937}, "notes_on_the_results": {"cautions": ["In this cell, the Bragg reflections are near or over our limit for a glass, so there may be some crystalline order."]}}, "dielectric_response": {"method": "Perturbation theory in r²SCAN+rVV10 by our DFT code, on a shifted 2×2×2 mesh, with the ions' part from the harmonic modes at Γ. One soft mode can dominate that part in a cell.", "known_error": "These weren't themselves checked against measurements. In 356 oxide cells both constants were a median 2% above those of a method in VASP, whose static constant erred by about 25% against measured oxides. That one was 1.6 to 1.8 times too high for five of nine films with much La or Zr, and only 0.4 to 0.6 of the four highest measured constants, those of Nb₂O₅, SrTa₂O₆, LaLuO₃ and a bismuth borate.", "electronic_dielectric_constant": 3.85, "static_dielectric_constant": 17.5, "mean_born_charges_e": {"Hf": 4.74, "Mg": 2.08, "N": -2.79, "O": -2.33, "Sr": 2.59}}, "run_times": ["r²SCAN+rVV10 relaxation, perturbation theory with a field and Allen–Feldman sums in our DFT code (98 atoms): 753 s on 16 vCPUs (AMD EPYC)."]}